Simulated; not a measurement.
{"formula": "Pt3AlO8", "space_group": "R-3m", "property": "a calculation that gave no result", "of": {"calculation": "magnetocrystalline anisotropy", "settings": {"functional": "r2SCAN", "self-consistent": false}}, "method": {"name": "magnetocrystalline anisotropy, for the crystal as relaxed in r²SCAN+rVV10", "program": "dft"}, "notes": ["The remaining notes are on the crystal's structure and ground state.", "Without a U, r²SCAN+rVV10 can turn an insulating oxide or halide with moments into a metal.", "r²SCAN+rVV10 can give a metal moments that are too large, or that the real one lacks, and can choose the wrong order."], "caution": "The crystal's structure or ground state is in some doubt; see the notes after the results.", "structure": {"cell": {"a": 6.08, "c": 12.816}, "sites": [["Pt", "9d", 0.5, 0, 0.5], ["Al", "3b", 0, 0, 0.5], ["O", "6c", 0, 0, 0.242], ["O", "18h", 0.1619, 0.8381, 0.5723]], "relaxed_in": "r²SCAN+rVV10", "starting_structure": "a calculated one from the Alexandria database"}, "ground_state": {"method": "r²SCAN+rVV10", "program": "dft", "energy_above_hull_meV_per_atom": 162, "magnetic_order": "ferromagnetic", "kind_of_order_is_decided_in_this_method": false}, "notes_on_the_results": {"notes": ["The anisotropy is not settled, since the spins' response to spin–orbit coupling could not be solved.", "The remaining notes are on the crystal's structure and ground state.", "The magnetic order is undecided, since a rougher run with opposed spins, which are slight within the atomic spheres, ended near or below parallel spins and wasn't followed up.", "The ground state's Fermi level lies about 0.2 eV below a gap of about 2.0 eV, with 1 hole between them for every 12 atoms.", "Spin–orbit coupling takes the ground state's density of states at the Fermi level from 0.32 to 0.41 per eV per atom."]}, "run_times": {"this_calculation": ["r²SCAN single point with force-theorem magnetic anisotropy, stopped by an error (12 atoms, 7×7×7 k-mesh, spin-polarised): 28 s on 16 vCPUs (Intel Xeon)."]}}